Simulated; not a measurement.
{"material": "amorphous Sb₃₆Ge₃₄Te₃₀", "family": "selector and phase-change alloys", "design": {"base": "Ge", "second": "Sb", "second_percent": 36, "third": "Te", "third_percent": 30, "fourth": null, "fourth_percent": 0}, "nominal_atomic_percent": {"Ge": 34.0, "Sb": 36.0, "Te": 30.0}, "method": "One cell of this glass, which learned potentials quenched from the melt and DFT then relaxed. One cell's values scatter about the glass's. The melts were cooled under a load, which was chosen to bring six trial glasses near their measured densities. So fast a quench leaves more disorder than a real glass has, and the composition may really crystallise or unmix. The cells were relaxed in r²SCAN+rVV10 at one k-point, without spin, first by VASP and then more tightly by our DFT code, which moved this cell's atoms by up to 0.63 Å. The density, the neighbours, the spectrum and HSE06's levels are our DFT code's, of the cells as it left them. The moduli, the formation energy and any dielectric constant are VASP's, of the cells as VASP had left them. A cell counts as relaxed if no force is over 0.15 eV/Å. A learned potential proposes how the ions follow a strain or a field, and directions in which it slides are pinned. That can leave one cell's modulus a fifth too high. The moduli are Voigt's averages, an upper bound. Neighbours are counted within 0.4 Å of the sum of their covalent radii but not across four-membered rings, and their means are over the atoms. The mean bond length averages each kind of bond's median. The formation energy is from the elements' crystals and molecules, whose runs had their own cutoff and k-meshes, with no correction. The electrons' responses are plain r²SCAN's. The spectrum is our DFT code's, of independent electrons on a 2×2×2 mesh, with the empty bands raised by HSE06's shift. Tauc's line is fitted where α is 100,000 to 400,000 per cm. The index is at 1550 nm, from that spectrum alone. The index leaves out the defects' absorption, below the Tauc gap or under 0.25 eV in r²SCAN. A nearly gapless cell's index can be a fifth from the others'. In plain r²SCAN this cell's gap is 0.47 eV at Γ, but 0.08 eV on the spectrum's mesh, so a gap at Γ overstates its band gap.", "check_against_measurements": {"summary": "Against measurements on chalcogenide films and glasses, this method's mean error, and its root-mean-square error in a change, were: density 3% low and 4% (32 cases, and 1 with no value); Young's modulus 14% low and 20% (32 cases); index 7% high and 11% (18 cases); dielectric constant κ 4% high and 24% (8 cases, and 2 with no value); Tauc gap 22% low and 29% (27 cases). Over amorphous materials of all sorts, they were 1% high and 2% for 50 bond lengths, and 1% high and 13% for 53 coordination numbers. Between like materials the Tauc gap did no better than predicting no change. There were too few cases to judge dielectric constant κ. No formation energy or thermal conductivity was compared. The check didn't have our DFT code's relaxation, spectra and levels, so the errors with those are untested.", "properties": {"density": {"bar": "met", "least_change_taken_as_resolved": "10%"}, "Young's modulus": {"bar": "missed, with an error in a change of 20%, against a bar of 13% and 44% for predicting no change", "least_change_taken_as_resolved": "22%"}, "refractive index": {"bar": "missed, with an error in a change of 11%, against a bar of 3.5% and 22% for predicting no change", "least_change_taken_as_resolved": "13%"}, "mean bond length": {"bar": "missed, with an error in a change of 2.7% among films, against a bar of 2% and 22% for predicting no change", "least_change_taken_as_resolved": "4%"}, "mean coordination number": {"bar": "missed, with an error in a change of 13% (15% among films), against a bar of 10% and 69% for predicting no change", "least_change_taken_as_resolved": "17%"}}, "failed": {"Tauc gap, between like materials": "an error in a change of 29%, against a bar of 9% and 24% for predicting no change"}}, "atoms_in_the_cell": {"Ge": 34, "Sb": 36, "Te": 30}, "density_g_per_cm3": 5.732, "youngs_modulus_gpa": null, "mean_coordination": 3.12, "mean_bond_length_angstrom": 2.725, "formation_energy_ev_per_atom": 0.108, "refractive_index": 5.378, "bulk_modulus_gpa": null, "shear_modulus_gpa": null, "hse06_gap_between_levels_at_gamma_ev": 0.624, "failures": ["It gave no response to a field. As VASP had left it, its gap in r²SCAN is under 0.25 eV, which is too narrow for a finite field."], "structure_from_the_learned_potential": {"cubic_cell_side_angstrom": 14.59, "positions_angstrom": {"Ge": [[1.26, 11.455, 3.8], [3.185, 7.961, 12.972], [3.35, 12.001, 5.079], [2.367, 2.9, 13.91], [2.264, 7.475, 0.676], [13.022, 4.682, 5.638], [11.255, 14.341, 11.95], [5.466, 8.758, 13.591], [11.638, 5.911, 11.052], [4.18, 0.343, 2.167], [5.072, 4.191, 8.421], [0.559, 14.32, 1.527], [0.73, 3.578, 2.689], [5.289, 10.214, 9.335], [4.172, 6.262, 9.352], [3.681, 5.866, 11.753], [6.193, 4.186, 6.179], [7.848, 12.162, 11.7], [13.069, 8.282, 8.67], [11.695, 12.044, 1.096], [6.017, 7.849, 9.336], [5.826, 2.083, 2.782], [7.409, 7.113, 7.462], [14.143, 2.256, 10.639], [9.387, 5.078, 3.744], [6.509, 3.512, 10.277], [7.866, 10.325, 0.569], [0.397, 1.465, 14.416], [9.548, 1.793, 1.11], [8.772, 4.147, 1.552], [7.229, 10.792, 5.024], [3.029, 13.72, 6.826], [11.669, 1.88, 2.634], [10.359, 12.961, 13.804]], "Sb": [[13.146, 12.885, 10.772], [14.363, 7.934, 1.648], [0.345, 6.823, 10.034], [12.106, 2.192, 12.491], [2.532, 10.047, 8.925], [11.091, 11.74, 8.987], [6.143, 5.003, 12.476], [12.784, 13.973, 2.629], [0.887, 0.626, 6.187], [3.195, 2.325, 8.65], [11.233, 0.996, 7.281], [7.75, 13.38, 14.188], [13.857, 10.461, 0.315], [4.844, 1.556, 10.918], [12.569, 9.682, 4.878], [13.535, 9.561, 12.083], [12.831, 2.007, 5.097], [5.056, 10.503, 1.085], [5.184, 0.638, 7.319], [5.389, 13.582, 9.783], [7.95, 11.113, 8.998], [9.491, 5.399, 7.836], [0.712, 8.882, 4.228], [10.791, 12.874, 6.302], [13.936, 12.929, 5.121], [11.148, 8.477, 2.654], [1.839, 10.023, 11.82], [8.682, 7.662, 3.92], [13.662, 0.319, 8.723], [8.98, 3.051, 9.493], [13.256, 3.275, 0.86], [8.792, 3.446, 5.818], [4.948, 2.133, 13.752], [9.95, 4.016, 12.014], [1.698, 11.934, 1.158], [1.879, 1.127, 3.336]], "Te": [[13.148, 4.749, 9.164], [5.273, 13.1, 3.691], [2.633, 4.787, 1.227], [4.776, 10.018, 6.015], [4.408, 2.79, 4.879], [7.847, 12.927, 6.741], [13.262, 6.807, 12.97], [5.802, 6.638, 5.43], [8.017, 1.453, 13.302], [3.876, 8.393, 2.566], [10.041, 10.689, 12.542], [9.394, 14.192, 10.138], [6.176, 4.39, 1.65], [9.458, 6.132, 14.566], [9.667, 11.124, 2.578], [13.855, 10.682, 8.087], [0.958, 5.002, 4.857], [5.341, 10.834, 11.977], [7.511, 7.282, 11.389], [11.95, 5.421, 3.241], [8.748, 9.282, 6.805], [8.088, 0.852, 3.147], [12.175, 7.334, 6.377], [10.763, 8.169, 9.972], [7.494, 7.705, 1.298], [1.701, 4.118, 11.685], [2.575, 13.051, 9.367], [2.22, 7.105, 7.829], [0.7, 0.152, 12.195], [4.137, 14.014, 14.329]]}}, "structure_relaxed_by_dft": {"cubic_cell_side_angstrom": 14.572, "positions_angstrom": {"Ge": [[1.507, 11.415, 3.613], [2.918, 8.085, 12.97], [3.534, 12.135, 4.897], [2.402, 2.99, 13.977], [1.904, 7.255, 0.584], [12.769, 4.195, 5.559], [11.464, 14.066, 12.22], [5.242, 8.884, 13.531], [11.885, 5.634, 10.91], [4.376, 0.399, 2.113], [5.014, 4.223, 8.402], [0.535, 14.154, 1.419], [0.381, 3.269, 2.799], [5.186, 10.177, 9.504], [4.151, 6.221, 9.448], [3.509, 5.942, 11.817], [6.28, 4.237, 6.215], [7.745, 12.182, 12.006], [13.101, 7.961, 8.438], [11.781, 12.228, 1.504], [5.944, 7.846, 9.429], [5.861, 2.248, 2.862], [7.348, 7.128, 7.517], [14.327, 2.195, 10.251], [9.461, 5.037, 3.658], [6.366, 3.571, 10.319], [7.801, 10.799, 0.972], [0.607, 1.283, 14.198], [9.441, 2.257, 0.962], [8.577, 4.495, 1.425], [7.377, 10.921, 5.322], [3.082, 13.833, 6.661], [11.832, 2.275, 1.809], [10.321, 13.157, 14.261]], "Sb": [[13.312, 12.759, 10.786], [14.183, 7.94, 1.852], [0.595, 6.928, 9.857], [12.097, 2.066, 11.903], [2.775, 10.155, 8.242], [11.049, 11.582, 9.347], [5.941, 5.095, 12.5], [12.845, 14.26, 2.931], [0.89, 0.599, 5.879], [3.131, 2.376, 8.654], [11.27, 0.799, 7.76], [7.51, 13.628, 14.393], [13.83, 10.421, 0.434], [4.683, 1.572, 10.993], [12.642, 9.757, 5.002], [13.313, 9.462, 12.252], [11.73, 1.699, 5.085], [4.793, 10.163, 1.384], [5.174, 0.81, 7.275], [5.494, 13.708, 9.739], [7.966, 10.652, 9.536], [9.471, 5.346, 7.765], [0.783, 8.917, 4.277], [10.768, 12.753, 6.724], [14.202, 12.717, 5.002], [11.119, 8.897, 2.6], [1.429, 9.458, 11.11], [8.995, 7.638, 4.066], [13.856, 0.051, 8.617], [8.863, 3.194, 9.575], [13.263, 3.144, 14.244], [8.965, 3.297, 5.671], [5.061, 2.622, 13.774], [10.026, 4.093, 12.066], [1.827, 11.788, 0.957], [1.962, 1.002, 3.15]], "Te": [[12.883, 4.351, 8.826], [5.562, 13.244, 3.675], [2.285, 4.683, 1.44], [4.788, 10.053, 5.888], [4.338, 2.916, 4.909], [7.953, 13.049, 6.916], [13.49, 6.673, 12.819], [5.886, 6.722, 5.399], [8.263, 1.56, 13.275], [3.645, 7.854, 2.455], [9.728, 10.69, 13.38], [9.45, 13.889, 10.532], [5.991, 4.616, 1.715], [9.323, 6.374, 14.413], [9.628, 11.377, 2.983], [13.73, 10.44, 8.046], [0.841, 4.364, 5.144], [4.717, 11.013, 12.035], [7.767, 8.264, 11.246], [11.986, 4.887, 2.901], [8.827, 9.257, 6.986], [8.208, 1.026, 2.957], [12.253, 7.136, 6.011], [10.897, 7.826, 9.875], [7.526, 8.132, 1.529], [1.643, 4.124, 11.735], [2.719, 13.008, 9.178], [2.444, 7.145, 7.657], [1.112, 0.092, 11.975], [4.363, 13.968, 14.318]]}}, "structure_as_vasp_had_left_it": {"cubic_cell_side_angstrom": 14.592, "positions_angstrom": {"Ge": [[1.47, 11.509, 3.581], [3.063, 8.106, 13.014], [3.436, 12.092, 5.032], [2.445, 3.084, 14.074], [2.116, 7.386, 0.644], [12.853, 4.36, 5.632], [11.31, 14.193, 12.037], [5.367, 8.931, 13.539], [11.745, 5.702, 10.852], [4.323, 0.406, 2.274], [4.97, 4.257, 8.494], [0.598, 14.244, 1.345], [0.372, 3.45, 2.83], [5.362, 10.243, 9.438], [4.233, 6.346, 9.462], [3.655, 5.991, 11.853], [6.295, 4.184, 6.348], [7.774, 12.213, 11.852], [13.08, 8.095, 8.598], [11.777, 11.952, 1.27], [6.115, 7.898, 9.504], [5.904, 2.138, 3.067], [7.416, 7.128, 7.546], [14.4, 2.255, 10.283], [9.488, 5.047, 3.735], [6.305, 3.523, 10.4], [7.737, 10.459, 0.818], [0.608, 1.413, 14.219], [9.603, 1.961, 1.212], [8.732, 4.254, 1.537], [7.339, 10.915, 5.188], [2.978, 13.854, 6.729], [11.993, 2.338, 2.142], [10.433, 12.872, 13.972]], "Sb": [[13.173, 12.821, 10.724], [14.267, 8.018, 1.634], [0.579, 6.968, 9.947], [12.159, 2.143, 11.976], [2.777, 10.12, 8.439], [11.317, 11.502, 8.915], [6.031, 5.011, 12.624], [12.82, 14.106, 2.552], [0.784, 0.628, 5.875], [3.032, 2.441, 8.737], [11.24, 0.989, 7.863], [7.824, 13.431, 14.358], [13.911, 10.493, 0.226], [4.552, 1.592, 11.086], [12.538, 9.677, 4.905], [13.202, 9.528, 12.154], [11.813, 1.855, 5.152], [4.888, 10.347, 1.327], [5.061, 0.848, 7.344], [5.384, 13.776, 9.829], [8.105, 10.992, 9.176], [9.507, 5.325, 7.846], [0.701, 8.977, 4.145], [10.788, 13.079, 6.529], [14.05, 12.845, 4.857], [11.055, 8.623, 2.614], [1.472, 9.48, 11.205], [8.736, 7.609, 4.002], [13.818, 0.127, 8.637], [8.764, 3.086, 9.537], [13.237, 3.193, 14.384], [9.111, 3.281, 5.721], [5.064, 2.519, 13.887], [9.979, 4.017, 12.005], [2.0, 11.962, 0.897], [1.877, 1.094, 3.185]], "Te": [[12.878, 4.463, 8.808], [5.453, 13.218, 3.815], [2.37, 4.788, 1.513], [4.824, 10.041, 5.927], [4.285, 2.949, 4.999], [7.892, 12.973, 7.059], [13.403, 6.729, 12.736], [5.784, 6.67, 5.563], [8.323, 1.492, 13.509], [3.8, 8.066, 2.548], [9.833, 10.567, 12.85], [9.253, 14.173, 10.434], [6.113, 4.393, 1.739], [9.407, 6.165, 14.498], [9.603, 11.175, 2.815], [13.904, 10.527, 7.969], [0.909, 4.478, 5.193], [4.943, 11.037, 11.995], [7.68, 7.715, 11.535], [12.031, 5.201, 3.028], [8.847, 9.267, 6.817], [8.23, 0.854, 3.199], [12.294, 7.182, 6.218], [10.721, 7.957, 9.926], [7.467, 7.802, 1.39], [1.705, 4.266, 11.853], [2.629, 13.015, 9.247], [2.445, 7.155, 7.712], [1.028, 0.194, 11.984], [4.14, 13.967, 14.531]]}}, "notes_on_the_results": {"why_null": "Values of youngs_modulus_gpa, bulk_modulus_gpa and shear_modulus_gpa that aren't known to be sound are left out."}, "run_times": ["melt and quench on a learned NEP in LAMMPS, and an anneal on PET-MAD-S 1.6, 6 runs (100 atoms): 1,065 to 1,153 s each on 4 vCPUs (AMD EPYC).", "r²SCAN+rVV10 relaxation in our DFT code, 6 runs (100 atoms): 69 to 258 s each on 8 vCPUs (AMD EPYC).", "r²SCAN optical spectrum and HSE06 levels in our DFT code, 6 runs (100 atoms): 113 to 128 s each on 16 vCPUs (AMD EPYC)."]}